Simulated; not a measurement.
{"material": "amorphous Si₀.₆Ga₀.₄O₁.₈ on monolayer MoS₂", "family": "amorphous insulators on monolayer channels", "design": {"channel": "MoS2", "host": "Si", "guest": "Ga", "share": 0.4, "nitrogen": 0}, "what": "one periodic stack of amorphous Si₀.₆Ga₀.₄O₁.₈ and monolayer MoS₂, with two interfaces", "formula": "Ga18Mo12H8O85S24Si27", "method": "A stack is periodic, with one perfect trigonal prismatic sheet of 12 formula units between the two faces of a film of the insulator. The film was melted and quenched alone by the learned potential PET-MAD, with every mass set to 25 u, and four hydrogens on each face, which extra anions balance (two H₂O in an oxide). Restraints kept it within 21 Å, the anions apart, and each hydrogen on an anion near its face. That potential, with D3's dispersion, laid the sheet on the film and set the stack's height. Then r²SCAN+rVV10 relaxed its atoms for up to about eight steps at Γ, and r²SCAN at one other k-point lined up the sheet and the film's middle by the potentials at their atoms. The insulator's edges are medians over 6 cells of the glass alone, which PET-MAD quenched and r²SCAN relaxed. They are from PBE0 with 1/ε∞ of exact exchange, in one snapshot of PET-MAD's zero-point and 300 K vibrations. The sheet is cut from the 2H crystal, as r²SCAN+rVV10 relaxes that. Its edges are the free sheet's in HSE06, each moved as spin–orbit coupling moves r²SCAN's. The code is our DFT code, but for the crystal, the spin–orbit shifts and the glass's ε∞, which are VASP's.", "check_against_measurements": {"summary": "This method failed its check, against 20 barriers for holes by photoemission on MoS₂ and WS₂ of one or more layers. A change of insulator was 1.31 eV off (root mean square), where 0.5 was allowed and predicting no change gives 1.28. The values were 1.0 eV off, and the worst, one each of TiO₂ and ZnO, 2.5 eV. Three changes of channel on silica were 0.95 eV off, against 0.57. Six conduction edges by internal photoemission were from 0.4 eV too low to 1.4 eV too high. These figures are from before hydrogen was tethered to the anions in the melt. The channel's gap, which the barrier for electrons subtracts, is unchecked, as are the density, the permittivity and the bonds.", "properties": {}}, "caveats": ["The barriers rest on the dipoles of the film's faces, which the potential and the assumed amount of hydrogen set, and the standard errors leave that out. The potential feels no long-range field, and nothing keeps a film unpolarised. So a stack's barriers are for the film's middle, between faces whose own can differ by 2 eV. An insulator that is grown on a sheet may meet it quite differently, and its screening of the sheet's gap isn't included.", "A stack has a gap if r²SCAN gives it over 0.3 eV at its one k-point. The others are averaged in, and the mean is unsound if they are the majority.", "By our own rule, a cell is partly crystallised if its cations' strongest Bragg peak is over half a perfect crystal's. Glassy ones have 0.15 to 0.4 of it, and some lie between.", "The hybrid's gaps of these glasses can miss those of real films by about 2 eV either way. Silica's is 9.9 eV against a measured 8.9 (Afanas'ev and Stesmans, 2000).", "The quick quench leaves defects in some films, such as molecules of water, or silicon with under four anions."], "against_photoemission": "This very pair wasn't compared. In the check's SiO₂ on monolayer MoS₂, the insulator's conduction edge over the channel's valence edge is 1.41 eV above one group's measured value. In the check's SiO₂ on multilayer MoS₂, the insulator's conduction edge over the channel's valence edge is 0.97 eV above one group's measured value. This design may miss by another amount.", "this_stack": {"electron_barrier_ev": 1.063, "hole_barrier_ev": 4.16, "r2scan_gap_at_one_k_point_ev": 2.127}, "mean_of_all_stacks": {"electron_barrier_ev": 1.469, "hole_barrier_ev": 3.758, "percent_with_a_gap": 100.0}, "partly_crystallised": false, "strongest_bragg_peak_of_the_cations": 0.187, "closest_pair_across_without_hydrogen": {"atoms": "S–O", "angstrom": 2.86}, "hydrogens_on_no_anion": 0, "oxygens_with_two_or_more_hydrogens": 0, "silicons_with_under_four_anions": 0, "quench_ps": 14.1, "structure_from_learned_potential": {"lattice_angstrom": [[11.0, 0.0, 0.0], [-5.5, 9.526, 0.0], [0.0, 0.0, 25.811]], "sites_fractional": [["Mo", 0.1504, 0.6454, 0.0572], ["S", 0.8177, 0.3127, 0.9963], ["S", 0.817, 0.3122, 0.1166], ["Mo", 0.318, 0.9805, 0.0573], ["S", 0.9837, 0.6465, 0.9969], ["S", 0.9828, 0.6443, 0.1171], ["Mo", 0.1519, 0.1472, 0.0566], ["S", 0.8166, 0.8113, 0.9973], ["S", 0.8175, 0.8129, 0.1178], ["Mo", 0.3181, 0.4801, 0.0574], ["S", 0.9841, 0.1456, 0.9965], ["S", 0.9848, 0.1467, 0.117], ["Mo", 0.485, 0.8123, 0.0574], ["S", 0.152, 0.4792, 0.9971], ["S", 0.1505, 0.4795, 0.1175], ["Mo", 0.4841, 0.3133, 0.0573], ["S", 0.1507, 0.979, 0.9969], ["S", 0.1515, 0.9815, 0.1169], ["Mo", 0.6501, 0.646, 0.0576], ["S", 0.3187, 0.3144, 0.9969], ["S", 0.3177, 0.3133, 0.1174], ["Mo", 0.8173, 0.9786, 0.0571], ["S", 0.4844, 0.6462, 0.9972], ["S", 0.484, 0.6465, 0.1179], ["Mo", 0.6506, 0.1456, 0.0567], ["S", 0.3195, 0.8146, 0.9979], ["S", 0.3171, 0.8127, 0.1171], ["Mo", 0.8168, 0.4789, 0.0567], ["S", 0.484, 0.1469, 0.9969], ["S", 0.4848, 0.1469, 0.1174], ["Mo", 0.9836, 0.8122, 0.0574], ["S", 0.65, 0.4801, 0.997], ["S", 0.651, 0.4795, 0.1174], ["Mo", 0.9846, 0.3129, 0.0568], ["S", 0.651, 0.9785, 0.9968], ["S", 0.6509, 0.9798, 0.1174], ["O", 0.8528, 0.4679, 0.4798], ["Ga", 0.7777, 0.7533, 0.83], ["Si", 0.9489, 0.1222, 0.3147], ["O", 0.8285, 0.7089, 0.4605], ["Si", 0.5683, 0.1995, 0.5841], ["Ga", 0.072, 0.6544, 0.3566], ["Ga", 0.9624, 0.6682, 0.4739], ["Si", 0.007, 0.9716, 0.7465], ["Ga", 0.5228, 0.0035, 0.2574], ["Si", 0.226, 0.7093, 0.8424], ["O", 0.8013, 0.0074, 0.5675], ["O", 0.0052, 0.7186, 0.6288], ["O", 0.4333, 0.2187, 0.5744], ["O", 0.9574, 0.1102, 0.3771], ["O", 0.1586, 0.6442, 0.8983], ["O", 0.8811, 0.5603, 0.3621], ["O", 0.0536, 0.387, 0.7296], ["O", 0.3056, 0.2672, 0.5077], ["Si", 0.405, 0.684, 0.4894], ["O", 0.3453, 0.5315, 0.5144], ["O", 0.3955, 0.1965, 0.8256], ["O", 0.5385, 0.8629, 0.7546], ["O", 0.8744, 0.4338, 0.7715], ["O", 0.3206, 0.1591, 0.2614], ["Ga", 0.8017, 0.2315, 0.7843], ["O", 0.8243, 0.9555, 0.4561], ["O", 0.2311, 0.3004, 0.7967], ["O", 0.0545, 0.1447, 0.4756], ["O", 0.5759, 0.9359, 0.3093], ["O", 0.7152, 0.3293, 0.3094], ["O", 0.8879, 0.224, 0.299], ["O", 0.8925, 0.4056, 0.2291], ["O", 0.0708, 0.6452, 0.7165], ["O", 0.8563, 0.8853, 0.8816], ["Ga", 0.465, 0.0, 0.482], ["Ga", 0.6513, 0.3768, 0.4705], ["Si", 0.1964, 0.9257, 0.4253], ["O", 0.6929, 0.3139, 0.5466], ["O", 0.4561, 0.1093, 0.74], ["O", 0.335, 0.0019, 0.3898], ["O", 0.1853, 0.4001, 0.4235], ["O", 0.8134, 0.5836, 0.7078], ["Si", 0.7053, 0.8611, 0.5955], ["O", 0.45, 0.4888, 0.6083], ["Ga", 0.4415, 0.3973, 0.552], ["Si", 0.1904, 0.7938, 0.2538], ["O", 0.4147, 0.5548, 0.3655], ["O", 0.612, 0.3784, 0.7659], ["O", 0.9474, 0.2407, 0.6343], ["O", 0.0625, 0.7138, 0.5316], ["Si", 0.3394, 0.4865, 0.6499], ["O", 0.6687, 0.1585, 0.2331], ["O", 0.082, 0.8092, 0.2148], ["Ga", 0.9199, 0.1307, 0.5227], ["O", 0.592, 0.4831, 0.5068], ["Si", 0.7698, 0.5074, 0.7646], ["O", 0.6676, 0.8324, 0.3783], ["O", 0.4179, 0.6245, 0.6853], ["Si", 0.1193, 0.804, 0.5833], ["O", 0.1735, 0.5651, 0.3514], ["Si", 0.7229, 0.4521, 0.3463], ["O", 0.1113, 0.1887, 0.2951], ["O", 0.1507, 0.8019, 0.3132], ["O", 0.3332, 0.2447, 0.3588], ["Ga", 0.2651, 0.0957, 0.5355], ["O", 0.1515, 0.0364, 0.7787], ["O", 0.7295, 0.9027, 0.6591], ["O", 0.7349, 0.7415, 0.5744], ["Ga", 0.5657, 0.0939, 0.693], ["O", 0.3916, 0.7605, 0.8414], ["O", 0.5139, 0.0389, 0.5591], ["O", 0.349, 0.911, 0.2368], ["O", 0.5914, 0.9788, 0.4431], ["O", 0.0099, 0.1045, 0.7146], ["Ga", 0.8584, 0.0988, 0.6788], ["O", 0.6251, 0.2208, 0.6408], ["Ga", 0.1999, 0.3491, 0.4881], ["O", 0.1466, 0.5794, 0.8026], ["Si", 0.274, 0.5444, 0.3918], ["O", 0.6269, 0.3636, 0.3976], ["Si", 0.4353, 0.8748, 0.588], ["O", 0.6533, 0.9599, 0.845], ["Si", 0.2826, 0.2526, 0.3005], ["O", 0.0879, 0.2908, 0.5503], ["O", 0.1615, 0.6332, 0.2419], ["O", 0.7436, 0.1363, 0.7203], ["O", 0.0027, 0.852, 0.71], ["O", 0.8298, 0.9614, 0.2964], ["O", 0.5804, 0.746, 0.4768], ["O", 0.3967, 0.813, 0.5184], ["O", 0.8665, 0.913, 0.7817], ["O", 0.2697, 0.9716, 0.4843], ["O", 0.2777, 0.3448, 0.6831], ["O", 0.9185, 0.1974, 0.8216], ["O", 0.8131, 0.6179, 0.8106], ["O", 0.1409, 0.9626, 0.5779], ["Ga", 0.1563, 0.2997, 0.7352], ["Si", 0.9802, 0.0401, 0.4273], ["Ga", 0.8617, 0.0254, 0.8443], ["O", 0.5357, 0.8013, 0.5884], ["Si", 0.9725, 0.7005, 0.6896], ["Si", 0.6622, 0.8846, 0.4355], ["Si", 0.5222, 0.2165, 0.7881], ["O", 0.8462, 0.2328, 0.497], ["O", 0.2706, 0.8185, 0.5995], ["O", 0.6287, 0.5163, 0.3245], ["Ga", 0.5338, 0.8065, 0.6894], ["O", 0.1073, 0.752, 0.4224], ["Si", 0.5001, 0.5473, 0.3153], ["O", 0.0762, 0.9691, 0.4167], ["Si", 0.8542, 0.3636, 0.5261], ["Ga", 0.7015, 0.679, 0.5086], ["O", 0.5953, 0.7037, 0.82], ["Si", 0.7948, 0.2796, 0.2678], ["Si", 0.236, 0.1682, 0.8193], ["O", 0.6372, 0.1883, 0.8179], ["O", 0.1977, 0.8377, 0.8304], ["O", 0.5079, 0.1884, 0.4646], ["O", 0.5829, 0.7042, 0.289], ["Si", 0.6659, 0.8594, 0.3162], ["O", 0.2024, 0.4868, 0.6222], ["Si", 0.0471, 0.5164, 0.7536], ["O", 0.9695, 0.4366, 0.5708], ["O", 0.1501, 0.1216, 0.8742], ["O", 0.3376, 0.6765, 0.4332], ["Si", 0.0558, 0.3675, 0.5992], ["Ga", 0.4413, 0.1954, 0.3961], ["O", 0.4882, 0.9292, 0.6533], ["O", 0.376, 0.4183, 0.2813], ["Si", 0.5392, 0.8109, 0.8128], ["H", 0.3588, 0.2003, 0.2282], ["H", 0.199, 0.5991, 0.2686], ["H", 0.0779, 0.8935, 0.2202], ["H", 0.9876, 0.4819, 0.236], ["H", 0.111, 0.0244, 0.8842], ["H", 0.2083, 0.7019, 0.9276], ["H", 0.2318, 0.8929, 0.7993], ["H", 0.6311, 0.0365, 0.8411]]}, "structure_after_r2scan": {"lattice_angstrom": [[11.0, 0.0, 0.0], [-5.5, 9.526, 0.0], [0.0, 0.0, 25.811]], "sites_fractional": [["Mo", 0.0615, 0.6337, 0.0603], ["S", 0.7284, 0.3001, 0.9998], ["S", 0.7292, 0.3018, 0.1206], ["Mo", 0.229, 0.9689, 0.0611], ["S", 0.8954, 0.6341, 0.9994], ["S", 0.8948, 0.6333, 0.1207], ["Mo", 0.0624, 0.1348, 0.0603], ["S", 0.729, 0.8007, 0.9999], ["S", 0.7294, 0.8009, 0.1211], ["Mo", 0.2295, 0.4682, 0.0603], ["S", 0.8955, 0.134, 0.9998], ["S", 0.8959, 0.1346, 0.121], ["Mo", 0.3969, 0.8009, 0.0604], ["S", 0.0622, 0.4673, 0.9998], ["S", 0.0629, 0.4679, 0.1205], ["Mo", 0.3959, 0.3013, 0.0608], ["S", 0.0629, 0.9682, 0.9999], ["S", 0.0612, 0.9681, 0.1211], ["Mo", 0.5625, 0.6345, 0.0606], ["S", 0.2296, 0.3014, 0.0], ["S", 0.2289, 0.3014, 0.1211], ["Mo", 0.7293, 0.9675, 0.0606], ["S", 0.3964, 0.6344, 0.9997], ["S", 0.3958, 0.6344, 0.1211], ["Mo", 0.5624, 0.1342, 0.0608], ["S", 0.2297, 0.8031, 0.0012], ["S", 0.2297, 0.8002, 0.12], ["Mo", 0.7289, 0.4676, 0.06], ["S", 0.3958, 0.1347, 0.0004], ["S", 0.396, 0.135, 0.1218], ["Mo", 0.8955, 0.8006, 0.0603], ["S", 0.5618, 0.4677, 0.9999], ["S", 0.5631, 0.468, 0.1211], ["Mo", 0.8956, 0.301, 0.0604], ["S", 0.5631, 0.9681, 0.0001], ["S", 0.5623, 0.9671, 0.1215], ["O", 0.8739, 0.4714, 0.4799], ["Ga", 0.8085, 0.7569, 0.8304], ["Si", 0.9678, 0.123, 0.3133], ["O", 0.8523, 0.7139, 0.46], ["Si", 0.59, 0.2031, 0.5847], ["Ga", 0.0918, 0.6584, 0.3556], ["Ga", 0.9852, 0.6717, 0.473], ["Si", 0.0371, 0.9767, 0.7451], ["Ga", 0.5366, 0.0033, 0.2544], ["Si", 0.2592, 0.7196, 0.8387], ["O", 0.8213, 0.0119, 0.5659], ["O", 0.0285, 0.7207, 0.6283], ["O", 0.4553, 0.2224, 0.5738], ["O", 0.978, 0.1108, 0.3757], ["O", 0.1812, 0.6686, 0.8937], ["O", 0.901, 0.5646, 0.3628], ["O", 0.0813, 0.3905, 0.7282], ["O", 0.328, 0.2699, 0.5062], ["Si", 0.4276, 0.688, 0.4888], ["O", 0.3695, 0.5349, 0.5134], ["O", 0.4227, 0.2019, 0.8263], ["O", 0.5649, 0.8668, 0.754], ["O", 0.9018, 0.4354, 0.7711], ["O", 0.3468, 0.1604, 0.265], ["Ga", 0.8283, 0.2328, 0.7851], ["O", 0.8451, 0.9588, 0.4549], ["O", 0.2637, 0.3098, 0.7944], ["O", 0.076, 0.1487, 0.4741], ["O", 0.5896, 0.9334, 0.3059], ["O", 0.7372, 0.3334, 0.3094], ["O", 0.9057, 0.2245, 0.2991], ["O", 0.9105, 0.4024, 0.2278], ["O", 0.0956, 0.6464, 0.7156], ["O", 0.8855, 0.8867, 0.8824], ["Ga", 0.4866, 0.0031, 0.4823], ["Ga", 0.6734, 0.3788, 0.4698], ["Si", 0.2186, 0.9292, 0.4247], ["O", 0.7155, 0.3164, 0.5471], ["O", 0.481, 0.1079, 0.7423], ["O", 0.3566, 0.006, 0.389], ["O", 0.2054, 0.4051, 0.4233], ["O", 0.8387, 0.5856, 0.7078], ["Si", 0.7282, 0.8656, 0.5944], ["O", 0.4744, 0.4934, 0.6065], ["Ga", 0.464, 0.4012, 0.5502], ["Si", 0.2054, 0.7921, 0.2525], ["O", 0.4352, 0.5584, 0.3654], ["O", 0.6395, 0.3794, 0.7656], ["O", 0.9692, 0.2435, 0.6333], ["O", 0.084, 0.7171, 0.531], ["Si", 0.3637, 0.4893, 0.6484], ["O", 0.6851, 0.1596, 0.2338], ["O", 0.0903, 0.7964, 0.2141], ["Ga", 0.9428, 0.135, 0.5218], ["O", 0.6154, 0.4867, 0.5056], ["Si", 0.7973, 0.5093, 0.7646], ["O", 0.6859, 0.8369, 0.3767], ["O", 0.4425, 0.6268, 0.6843], ["Si", 0.1414, 0.8076, 0.5827], ["O", 0.1945, 0.5699, 0.3513], ["Si", 0.7433, 0.4554, 0.346], ["O", 0.1307, 0.1896, 0.2938], ["O", 0.1693, 0.805, 0.3121], ["O", 0.3514, 0.2475, 0.3598], ["Ga", 0.287, 0.0993, 0.5351], ["O", 0.1857, 0.0481, 0.7746], ["O", 0.7534, 0.907, 0.6581], ["O", 0.7585, 0.7467, 0.573], ["Ga", 0.5897, 0.0946, 0.6941], ["O", 0.4219, 0.7593, 0.841], ["O", 0.5368, 0.0429, 0.5593], ["O", 0.3622, 0.9117, 0.2346], ["O", 0.6124, 0.983, 0.4427], ["O", 0.0353, 0.1073, 0.7131], ["Ga", 0.8835, 0.1024, 0.6786], ["O", 0.6434, 0.2216, 0.6418], ["Ga", 0.2221, 0.3522, 0.4873], ["O", 0.1755, 0.5832, 0.8017], ["Si", 0.295, 0.5491, 0.3914], ["O", 0.6475, 0.3666, 0.3973], ["Si", 0.4586, 0.8792, 0.5884], ["O", 0.6853, 0.962, 0.8441], ["Si", 0.302, 0.2538, 0.3008], ["O", 0.1113, 0.2937, 0.5497], ["O", 0.1793, 0.632, 0.2425], ["O", 0.7696, 0.1403, 0.7202], ["O", 0.0294, 0.8549, 0.709], ["O", 0.8475, 0.9629, 0.2949], ["O", 0.6023, 0.7498, 0.4756], ["O", 0.4194, 0.8167, 0.5182], ["O", 0.901, 0.9181, 0.7824], ["O", 0.2919, 0.9753, 0.4837], ["O", 0.3012, 0.3454, 0.6803], ["O", 0.9484, 0.1994, 0.8202], ["O", 0.8417, 0.6199, 0.8106], ["O", 0.1617, 0.9658, 0.577], ["Ga", 0.1832, 0.3026, 0.7336], ["Si", 0.0012, 0.0425, 0.4262], ["Ga", 0.8988, 0.0304, 0.8451], ["O", 0.5585, 0.805, 0.5876], ["Si", 0.9975, 0.7024, 0.6893], ["Si", 0.683, 0.8887, 0.4342], ["Si", 0.5496, 0.2192, 0.7894], ["O", 0.8694, 0.2376, 0.4966], ["O", 0.2937, 0.824, 0.5987], ["O", 0.6476, 0.5183, 0.3245], ["Ga", 0.5595, 0.8085, 0.6891], ["O", 0.1303, 0.7556, 0.4218], ["Si", 0.5189, 0.5488, 0.3149], ["O", 0.0976, 0.9716, 0.4165], ["Si", 0.8764, 0.3674, 0.5261], ["Ga", 0.7236, 0.6829, 0.5074], ["O", 0.6278, 0.7079, 0.8169], ["Si", 0.8129, 0.2802, 0.2676], ["Si", 0.2648, 0.1755, 0.817], ["O", 0.6653, 0.1924, 0.819], ["O", 0.2453, 0.8525, 0.8193], ["O", 0.5303, 0.1909, 0.4644], ["O", 0.6013, 0.7047, 0.288], ["Si", 0.683, 0.861, 0.3143], ["O", 0.2266, 0.4906, 0.621], ["Si", 0.0743, 0.5189, 0.7531], ["O", 0.9936, 0.4407, 0.5702], ["O", 0.1657, 0.1247, 0.8692], ["O", 0.3592, 0.6811, 0.4329], ["Si", 0.0792, 0.3708, 0.5986], ["Ga", 0.4617, 0.1989, 0.3959], ["O", 0.5111, 0.9306, 0.6534], ["O", 0.3937, 0.4194, 0.2817], ["Si", 0.5698, 0.814, 0.8121], ["H", 0.3501, 0.1706, 0.2279], ["H", 0.2198, 0.6007, 0.269], ["H", 0.0829, 0.8798, 0.2142], ["H", 0.0052, 0.4797, 0.2339], ["H", 0.1419, 0.0353, 0.8845], ["H", 0.2085, 0.7358, 0.9215], ["H", 0.2965, 0.9088, 0.7899], ["H", 0.6605, 0.0367, 0.8435]]}, "definitions": "The barrier for holes is the channel's valence edge less the insulator's, and that for electrons is the insulator's conduction edge less the channel's. By our own rule, the glass's valence edge passes over one filled level for every 20 anions, which in oxides usually puts it 0.2 to 0.7 eV under the highest, and with nitrogen can put it further. Its conduction edge passes over up to as many empty levels that are spread over fewer than ten atoms.", "run_times": ["r²SCAN and HSE06 on the channel in our DFT code, 2 runs (3 to 12 atoms): 8 to 30 s each on 16 vCPUs (AMD EPYC, Intel Xeon).", "melt, quench and vibrations of the glass with PET-MAD, 6 runs (112 atoms): 2,393 to 4,398 s each on 4 vCPUs (AMD EPYC).", "r²SCAN relaxation of the glass in our DFT code, 6 runs (112 atoms): 117 to 2,294 s each on 16 vCPUs (AMD EPYC, Intel Xeon).", "levels of the glass in our DFT code, once with HSE06 and twice with dielectric-dependent PBE0, 6 runs (112 atoms): 257 to 358 s each on 16 vCPUs (AMD EPYC).", "melt and quench of the film with PET-MAD, 16 runs (138 atoms): 972 to 2,376 s each on 4 vCPUs (AMD EPYC, Intel Xeon).", "relaxation of the sheet on the film with PET-MAD and D3, 16 runs (174 atoms): 334 to 1,632 s each on 4 vCPUs (AMD EPYC, Intel Xeon).", "r²SCAN+rVV10 relaxation of the stack in our DFT code, 16 runs (174 atoms): 50 to 188 s each on 16 vCPUs (AMD EPYC, Intel Xeon)."]}